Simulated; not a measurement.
{"formula": "Pd3P2S8", "space_group": "P-3m1", "property": "point defect", "of": {"defect": "O on S's site", "site": ["S", "2d", "1/3", "2/3", 0.5972]}, "method": {"name": "HSE06 supercell at one k-point, with the atoms held where r²SCAN+rVV10 left them after a search in PBEsol, and corrected for its size", "program": "VASP 6.6.1, with our DFT code for the band gap and the permittivities, and pydefect 0.10.1 for the correction", "known_error": "This sort of defect wasn't checked systematically, but donors' levels deeper than 0.1 eV were 0.3 eV from measured ones on average, and anion vacancies' 0.5 eV."}, "notes": ["Charges from +2 to −2 were calculated, in a supercell of 52 atoms whose images lie 10.0 Å apart. There, at one mean-value k-point, away from Γ, VASP relaxed 17 defect structures with PBEsol, and then, with r²SCAN+rVV10, the best at each charge that the defect held. A relaxation stops, often at its first step in the second functional, once it is predicted to gain under 4 meV more in the first or 8 meV in the second, and that gain is counted. One that runs out of steps may have up to 50 meV left. The size correction (after Kumagai and Oba) uses a static permittivity of 6.9 to 8.1 by axis. Of two sites it is on the one that is lowest at a charge of 0, by 1.05 eV in PBEsol. Its other charges were started only there, and on another site its levels may differ.", "VASP then ran HSE06 on one of the defect's structures and on the perfect cell, with the atoms held. Those are the states that were stable in r²SCAN or might become so, and the hybrid hasn't tested any other charge. The valence-band top is the perfect cell's highest level, moved by r²SCAN's step from its k-point to the true top, and the gap of 2.6 eV is HSE06's by our DFT code.", "An electron that might trap itself beside it wasn't sought. Only the nearest neighbours are listed, so longer bonds may be left out.", "In such a compound of Pd, HSE06's gap may be too wide as well as too narrow, and the levels' depths err with it.", "The remaining notes are on the crystal's structure and ground state.", "The gap in r²SCAN+rVV10 is typically 20 to 30% too narrow, by our tests."], "caution": "Some of these results are doubtful; see the notes after them.", "structure": {"cell": {"a": 6.882, "c": 7.242}, "sites": [["Pd", "3e", 0.5, 0, 0], ["P", "2d", "1/3", "2/3", 0.3333], ["S", "2d", "1/3", "2/3", 0.5972], ["S", "6i", 0.1794, 0.8206, 0.1872]], "relaxed_in": "r²SCAN+rVV10", "starting_structure": "a measured one from the Crystallography Open Database"}, "values": {"host_band_gap_eV": 2.6, "stable_charges": [0], "transition_levels": []}, "ground_state": {"method": "r²SCAN+rVV10", "program": "our DFT code", "energy_above_hull_meV_per_atom": 0, "magnetic_order": "none"}, "notes_on_the_results": {"notes": ["The defect is neutral at every Fermi level, with no level found in the gap. No positive state was found to be stable in the gap. No negative state was found to be stable in the gap.", "Counting from the valence-band top, the study from r²SCAN+rVV10's energies, in the same gap, has no level in the gap.", "At a charge of 0, it has 1 P at 1.47 Å, where S had 1 P at 1.91 Å, and lies 0.4 Å off the site.", "At a charge of 0, HSE06 leaves a force of 0.8 eV/Å, net of any in the perfect cell, on an atom, so that state might gain up to some tenths of an eV by relaxing."]}, "run_times": {"this_property": ["Our DFT code, r²SCAN single point, 2 runs (13 atoms): 10 s (48 k-points) and 12 s (144 k-points) on 4 vCPUs (AMD EPYC).", "Our DFT code, r²SCAN single point with band energies, 3 runs (13 atoms): from 9 s (48 k-points, bands at 19 k-points) to 13 s (48 k-points, bands at 40 k-points) on 4 vCPUs (AMD EPYC), summing to 33 s.", "Our DFT code, HSE06 single point (13 atoms, 48 k-points): 34 s on 16 vCPUs (AMD EPYC).", "Our DFT code, r²SCAN DFPT Γ-point phonons, permittivity and Born charges with their ground state (13 atoms, 4×4×4 k-mesh, further k-points of its own for the field's response): 40 s on 16 vCPUs (AMD EPYC).", "pydefect, finite-size charge corrections, 16 runs: 2 to 3 s each on 4 vCPUs, summing to 35 s.", "Its runs, timed or not, include those on the perfect crystal, and the semilocal search for the defect's structures."]}}